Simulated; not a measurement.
{"formula": "Sr2SnS4", "space_group": "Ama2", "property": "lattice thermal conductivity", "of": {"temperature_K": 300}, "method": {"name": "the phonons' Boltzmann equation with three-phonon, four-phonon and isotope scattering, and wave-like tunnelling between branches, on forces from r²SCAN+rVV10", "program": "The DFT code, phono3py 4.13 and FourPhonon 1.3, with our own scripts for the force constants", "known_error": "In our test of r²SCAN near 300 K on 7 crystals with such strongly damped phonons, it was typically a factor of 1.4 from the measured value, and mostly too low."}, "notes": ["The conductivity is a mean over directions, for the perfect lattice as it is at 0 K, whether or not that survives to this temperature.", "The force constants were fitted to the forces in 100 randomly displaced supercells, with Born charges found by perturbation theory with r²SCAN.", "The strongest bonds set the cubic forces' share, which says little of a loosely held atom.", "The carriers' medians are weighted by the heat that each mode carries, and that of the free path needn't be the product of the other two. These medians follow whichever modes still carry the heat, so more scattering can raise them.", "Branches are counted from the lowest at each wavevector.", "The phonons' mesh has 630 wavevectors, and a listed mode's share of the heat is that of all its equivalent wavevectors together. The modes nearest Γ also stand for the longer waves that the mesh misses, so their shares, and those of the lowest frequencies, depend on the mesh. The four-phonon rates are sampled at random, so the lifetime and share of a mode that is scattered mostly that way can be far off.", "Tunnelling between branches is in the conductivity, and is left out of the shares of the heat and of the medians.", "The grains' walls are taken to scatter every phonon. The values by axis within one grain have the bulk crystal's tunnelling.", "An element's sites are numbered in the order in which the structure lists them.", "Wavevectors q are in the reciprocal axes of the conventional cell.", "The values leave out spin–orbit coupling.", "The remaining notes are on the crystal's structure and ground state.", "The gap in r²SCAN+rVV10 is typically 20 to 30% too narrow, by our tests."], "caution": "Some of these results are doubtful; see the notes after them.", "structure": {"cell": {"a": 9.981, "b": 10.312, "c": 7.269}, "sites": [["Sr", "4a", 0, 0, 0], ["Sr", "4b", 0.25, 0.1912, 0.4607], ["Sn", "4b", 0.25, 0.2773, 0.9725], ["S", "4b", 0.25, 0.0701, 0.8145], ["S", "4b", 0.25, 0.4396, 0.7378], ["S", "8c", 0.0546, 0.2742, 0.1646]], "relaxed_in": "r²SCAN+rVV10", "starting_structure": "a measured one from the Crystallography Open Database"}, "values": {"conductivity_W_per_m_K": 0.69, "conductivity_by_axis_W_per_m_K": {"a": 0.67, "b": 0.6, "c": 0.79}, "isotopically_pure_conductivity_W_per_m_K": 0.69, "conductivity_in_100_nm_grains_W_per_m_K": 0.6, "conductivity_by_axis_within_one_100_nm_grain_W_per_m_K": {"a": 0.59, "b": 0.53, "c": 0.68}, "frequency_below_which_heat_is_carried_in_100_nm_grains_cm-1": {"50%": 47, "90%": 153}, "percent_of_heat_by_the_lowest_three_branches_in_100_nm_grains": 47, "lattice_thermal_diffusivity_mm2_per_s": 0.48, "isochoric_heat_capacity_MJ_per_m3_K": 1.44, "heat_carriers": {"median_free_path_nm": 8.0, "median_speed_km_per_s": 1.9, "median_lifetime_ps": 4.0, "percent_of_heat_capacity_that_carries_half_the_heat": 0.84}, "frequency_below_which_heat_is_carried_cm-1": {"50%": 41, "90%": 139}, "percent_of_heat_by_frequency_cm-1": {"0 to 25": 34, "25 to 50": 27, "50 to 75": 12, "75 to 100": 8, "100 to 125": 5, "125 to 150": 5, "150 to 175": 2, "175 to 200": 1, "200 to 225": 1, "225 to 250": 2, "over 250": 3}, "percent_of_heat_by_branch": {"1": 15, "2": 24, "3": 16, "4": 10, "5": 4, "6": 2, "7 to 42": 30}, "modes_that_carry_the_most_heat": [{"branch": 3, "at": "q = (0, 0, 1/9)", "equivalent_wavevectors": 2, "frequency_cm-1": 25, "speed_km_per_s": 4.7, "lifetime_ps": 20, "percent_of_heat": 5.0}, {"branch": 3, "at": "q = (1/7, 0, 1/9)", "equivalent_wavevectors": 4, "frequency_cm-1": 30, "speed_km_per_s": 4.1, "lifetime_ps": 9.6, "percent_of_heat": 3.0}, {"branch": 2, "at": "q = (1/7, 1/5, 1/9)", "equivalent_wavevectors": 8, "frequency_cm-1": 23, "speed_km_per_s": 2.3, "lifetime_ps": 12, "percent_of_heat": 2.6}, {"branch": 2, "at": "q = (1/7, 0, 0)", "equivalent_wavevectors": 2, "frequency_cm-1": 11, "speed_km_per_s": 2.4, "lifetime_ps": 45, "percent_of_heat": 2.6}, {"branch": 2, "at": "q = (0, 1/5, 0)", "equivalent_wavevectors": 2, "frequency_cm-1": 16, "speed_km_per_s": 2.4, "lifetime_ps": 28, "percent_of_heat": 2.4}, {"branch": 2, "at": "q = (0, 1/5, 1/9)", "equivalent_wavevectors": 4, "frequency_cm-1": 20, "speed_km_per_s": 2.4, "lifetime_ps": 17, "percent_of_heat": 2.3}, {"branch": 1, "at": "q = (1/7, 0, 0)", "equivalent_wavevectors": 2, "frequency_cm-1": 10, "speed_km_per_s": 2.1, "lifetime_ps": 40, "percent_of_heat": 1.9}, {"branch": 1, "at": "q = (1/7, 1/5, 1/9)", "equivalent_wavevectors": 8, "frequency_cm-1": 20, "speed_km_per_s": 2.0, "lifetime_ps": 9.4, "percent_of_heat": 1.4}], "heat_capacity_weighted_anharmonic_linewidth_percent_of_frequency": 4.1, "cubic_forces_at_classical_thermal_displacements_percent_of_harmonic": 20, "four_phonon_percent_of_heat_carrying_phonons_scattering": 18, "tunnelling_percent_of_conductivity": 23}, "ground_state": {"method": "r²SCAN+rVV10", "program": "dft", "energy_above_hull_meV_per_atom": 20, "magnetic_order": "none"}, "notes_on_the_results": {"notes": ["The conductivity would be 26% higher without four-phonon scattering, and unchanged in the relaxation-time approximation.", "Our own correction for the longest sound waves, which phono3py's mesh samples poorly, gives 10% of the conductivity.", "Tunnelling isn't calculated again for the mean values without four-phonon scattering, with one isotope of each element and in grains, but is held at 0.16 W/(m K).", "By the fitted force constants, the lowest optical mode at Γ is 44 cm⁻¹, with 81% of its kinetic energy on Sr (62% on Sr2 and 19% on Sr1) and 19% on S (16% on S3); and the lowest mode of the waves that double the cell, at q = (0, 1/2, 1/2), is 28 cm⁻¹, with 83% of its kinetic energy on Sr (49% on Sr2 and 33% on Sr1) and 17% on S (11% on S3). Under 40 cm⁻¹ the fit can be off by tens of cm⁻¹, and can hide a weak instability.", "At 300 K its phonons are strongly damped. Heat then also shifts their frequencies, which is left out, and can change the value by a third or more.", "A separate calculation of its harmonic spectrum, by frozen waves, found no imaginary mode at its own wavevectors."]}, "run_times": {"this_property": ["Drawing of randomly displaced supercells: 1 s on 4 vCPUs (Intel Xeon).", "r²SCAN+rVV10 single point, 104 runs: from 8 s (42 atoms, 6 k-points) to 37 s (70 atoms, 12 k-points) on 16 vCPUs (AMD EPYC), summing to 27 min.", "r²SCAN DFPT permittivity and Born charges with their ground state (14 atoms, 32 k-points, further k-points of its own for the field's response): 15 s on 16 vCPUs (AMD EPYC).", "phono3py and FourPhonon, phonon Boltzmann transport with three-phonon scattering and randomly sampled four-phonon processes, after a fit of force constants to given forces (14 atoms, 630 three-phonon q-points): 3.8 min on 16 vCPUs (Intel Xeon).", "Together these used 8.4 vCPU-hours."]}}